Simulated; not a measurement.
{"formula": "InGa7Sn2", "space_group": "Cmmm", "property": "relaxed structure and formation energy", "method": {"name": "r²SCAN", "program": "dft", "known_error": "On alloys and other crystals with few anions or none in our tests, it missed measured formation enthalpies by 0.05 eV per atom and volumes by 1.5% on average. Its competing phases and elements may have used any of our builds. Put on one zero, their energies agreed within 0.13 meV per atom in nine of ten, but about one magnetic run in fifty ended in another state."}, "notes": ["The values with spin–orbit coupling rest on a further run, with no atom moved. All the others leave it out.", "The hull is built from a list of measured and predicted phases of these elements, in the same method. Most of those were relaxed by a learned potential and then loosely by DFT, which in a few left the potential's cell as it was.", "The states at the Fermi level are averaged over about 0.1 eV.", "A label such as Ga1 counts that element's sites, in the structure's order.", "The formation energy is relative to tetragonal In, α-Ga and grey Sn.", "Our list of phases has no other structure of this formula, so none was compared.", "r²SCAN puts grey tin, the reference for Sn, about 0.1 eV per atom too far below white tin, the metal (against the real difference in Mehl et al., arXiv:2010.07168). So a metal's formation energy can be about 0.1 eV too high for each Sn atom, as our fit to measured intermetallics also finds, with a wide scatter. That changes its energy above the hull only where elemental Sn is a competing phase."], "caution": "Some of these results are doubtful; see the notes after them.", "structure": {"cell": {"a": 6.241, "b": 18.511, "c": 3.892}, "sites": [["In", "2a", 0, 0, 0], ["Ga", "2c", 0.5, 0, 0.5], ["Ga", "4i", 0, 0.3825, 0], ["Ga", "8q", 0.2061, 0.1069, 0.5], ["Sn", "4j", 0, 0.264, 0.5]], "relaxed_in": "r²SCAN", "before_relaxation": {"source": "a calculated one from the Alexandria database", "space_group": "Cmmm", "cell": {"a": 6.804, "b": 17.523, "c": 3.901}, "sites": [["In", "2a", 0, 0, 0], ["Ga", "2c", 0.5, 0, 0.5], ["Ga", "4i", 0, 0.385, 0], ["Ga", "8q", 0.2022, 0.1071, 0.5], ["Sn", "4j", 0, 0.2583, 0.5]]}}, "values": {"formation_energy_eV_per_atom": 0.162, "energy_above_hull_meV_per_atom": 162, "cohesive_energy_eV_per_atom": 2.72, "band_gap_eV": 0.0, "states_at_fermi_level_per_eV_per_atom": 0.35, "unenhanced_sommerfeld_coefficient_mJ_per_K2_per_mol_of_atoms": 0.83, "density_g_per_cm3": 6.21, "volume_Å3_per_atom": 22.48, "magnetic_order": "none", "formation_energy_with_spin_orbit_eV_per_atom": 0.164, "band_gap_with_spin_orbit_eV": 0.0, "states_at_fermi_level_with_spin_orbit_per_eV_per_atom": 0.35, "dimensions_of_bonding": 3, "is_polar": false, "nearest_neighbours_Å": {"Ga–Ga": 2.57, "Ga–Sn": 2.93, "In–Ga": 3.06}, "neighbours": {"In": "8 Ga at 3.06 Å", "Ga1": "8 Ga (4 at 2.70 and 4 at 2.92 Å)", "Ga2": "6 Ga (4 at 2.68 and 2 at 2.92 Å) and 2 Sn at 2.93 Å", "Ga3": "4 Ga (1 at 2.57, 2 at 2.68 and 1 at 2.70 Å), 2 Sn at 3.01 and 3.18 Å and 2 In at 3.06 Å", "Sn": "6 Ga (2 at 2.93, 2 at 3.01 and 2 at 3.18 Å) and 2 Sn at 3.16 Å"}, "shortest_distances_of_other_pairs_Å": {"In–In": 3.89}, "lowest_mixture_of_other_formulas": [{"formula": "Ga", "share_of_atoms": 0.7}, {"formula": "Sn", "share_of_atoms": 0.2}, {"formula": "In", "share_of_atoms": 0.1}], "energy_above_that_mixture_meV_per_atom": 162}, "notes_on_the_results": {"notes": ["DFT reaches this structure both by itself and after a learned potential has taken the relaxation's first steps. No distortion of lower symmetry was looked for, except any that an order of spins or orbitals brings, so the crystal may be unstable against one.", "In a separate calculation of its elastic constants at 0 K, a strain lowered the structure's energy, so it came out mechanically unstable. These values are for it undistorted.", "No moments survive from a start with parallel spins."]}, "run_times": {"relaxation_and_ground_state": ["The learned potential PET-MAD, first guess at the structure, which DFT may not use (10 atoms): 17 s on 4 vCPUs (AMD EPYC).", "r²SCAN single point, 5 runs (10 atoms): from 16 s (40 k-points, spin-polarised) to 34 s (384 k-points) on 4 vCPUs (Intel Xeon), summing to 1.9 min.", "r²SCAN relaxation, 2 runs (10 atoms): 20 s (160 k-points, 14 steps) and 43 s (384 k-points, 5 steps) on 16 vCPUs (Intel Xeon).", "r²SCAN relaxation, 2 runs (10 atoms, 60 k-points): 19 s (2 steps) and 42 s (10 steps) on 4 vCPUs (Intel Xeon).", "r²SCAN single point with band energies (10 atoms, 240 k-points, bands at 187 k-points): 27 s on 16 vCPUs (Intel Xeon).", "r²SCAN single point with density of states (10 atoms, 96 k-points, 768-point k-mesh for the density of states): 17 s on 16 vCPUs (Intel Xeon).", "r²SCAN+SOC single point with density of states (10 atoms, 96 k-points, 768-point k-mesh for the density of states): 42 s on 16 vCPUs (Intel Xeon).", "Together these used 53 vCPU-minutes."]}}